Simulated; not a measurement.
{"formula": "SiN2", "space_group": "Pa-3", "property": "quasiparticle band gap", "method": {"name": "G₀W₀ from r²SCAN, without phonons or spin–orbit coupling", "program": "dft", "known_error": "In our tests on 11 crystals to which it gave over 7 eV, G₀W₀ from r²SCAN missed the measured band gap by 0.45 eV on average and by up to 0.9, and was too wide in all five oxides and too narrow in three of four fluorides."}, "notes": ["Those differ slightly, which adds to the error of any difference between the runs, and can by itself fail a check.", "Excitons absorb light below this gap: by some tens of meV in a covalent semiconductor, by up to several tenths of an eV in an oxide, and by 1 to 4 eV where molecular ions or separate groups, such as NO₂⁻ or VO₄³⁻, hold them.", "The DFT code gives the quasiparticle levels, and our own scripts extrapolate them in plane waves and k-points and interpolate them onto a denser mesh of k-points.", "Coordinates of k are in the reciprocal axes of the conventional cell."], "structure": {"cell": {"a": 4.44}, "sites": [["Si", "4a", 0, 0, 0], ["N", "8c", 0.4043, 0.4043, 0.4043]], "relaxed_in": "r²SCAN", "starting_structure": "a calculated one from the Open Quantum Materials Database"}, "values": {"band_gap_eV": 7.26, "gap_type": "indirect", "valence_top_at": "near k = (0.33, 0, 0)", "conduction_bottom_at": "near k = (0.26, 0.26, 0.26)", "least_direct_gap_eV": 7.88, "least_direct_gap_at": "near k = (0.43, 0, 0)", "numerical_error_eV": 0.07, "quasiparticle_weight_at_valence_top": 0.82, "quasiparticle_weight_at_conduction_bottom": 0.84, "gap_between_the_same_states_in_r²SCAN_eV": 5.75, "gap_between_the_same_states_with_bare_exchange_eV": 14.9}, "ground_state": {"method": "r²SCAN", "program": "dft", "energy_above_hull_meV_per_atom": 375, "band_gap_eV": 5.75, "magnetic_order": "none"}, "notes_on_the_results": {"notes": ["On 64 k-points, with the screening and the empty bands cut off at 100 eV, G₀W₀'s gap is an unconverged 7.04 eV. Extrapolating the mesh, from 32 and 64 points, changes that by 0.00 eV. Extrapolating the basis, by runs with harder PAW files and cutoffs of up to 400 eV on a coarser mesh, and by a remainder that is fitted to higher cutoffs in small cells, changes it by +0.22 eV. An edge lies between the mesh's points, where the correction is interpolated. The numerical error is about ±0.07 eV, mostly from the basis."]}, "run_times": {"this_property": ["G₀W₀@r²SCAN quasiparticle energies with their ground state, 3 runs (12 atoms, 227 bands, 100 eV screening cutoff): from 5 s (4 k-points) to 14 s (4×4×4 k-mesh) on 4 vCPUs (AMD EPYC), summing to 27 s.", "G₀W₀@r²SCAN quasiparticle energies with their ground state, 3 runs (12 atoms, 4 k-points): from 24 s (449 bands, 165 eV screening cutoff) to 4.8 min (1,618 bands, 400 eV screening cutoff) on 4 vCPUs, summing to 6.0 min.", "r²SCAN single point with band energies (12 atoms, 5×5×5 k-mesh, bands at 6 k-points): 5 s on 4 vCPUs (AMD EPYC).", "Together these used 26 vCPU-minutes."]}}